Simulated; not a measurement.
{"formula": "Ti2In2N", "space_group": "R-3m", "property": "phonon spectrum", "method": {"name": "harmonic phonons by finite displacements in r²SCAN", "program": "The DFT code for the forces and phonopy 4.13 for the interpolation, with our own scripts for the force constants and sums", "known_error": "In our tests on crystals that r²SCAN makes metals without moments, the entropy at 298 K was typically 2% from the measured one and at worst 13% too low (13 crystals), the highest optical frequency at Γ, without any longitudinal shift, typically 4% and at worst 14% (14), and the zone's boundary wasn't tested."}, "notes": ["The force constants are from frozen waves at 8 distinct wavevectors, on a superlattice that is at least 12 Å across.", "The electrons are smeared by 0.15 eV, which weakens any anomaly that comes from the Fermi surface.", "The sums over the modes are given whether or not the crystal survives to each temperature, and leave out anharmonicity, thermal expansion and the electrons' part.", "The k-points can move a metal's low modes far: in our tests a denser mesh raised one by half in one metal, and made a large imaginary one real in another.", "An instability that the Fermi surface causes between the calculated wavevectors could be missed, as could a weak one to a uniform strain.", "The Debye temperature is that of a Debye spectrum with the same mean frequency, and can lie far from the usual one, which rests on the sound waves.", "The dispersion's lines are in the reciprocal axes of the conventional cell, and run from Γ up to the wave that doubles the primitive cell. A point with * is interpolated, which is least sure for the lowest branches, and can make a real mode imaginary.", "Wavevectors q are in the reciprocal axes of the conventional cell."], "structure": {"cell": {"a": 3.143, "c": 28.895}, "sites": [["Ti", "6c", 0, 0, 0.2964], ["In", "6c", 0, 0, 0.4513], ["N", "3a", 0, 0, 0]], "relaxed_in": "r²SCAN", "starting_structure": "a calculated one from the Alexandria database"}, "values": {"has_imaginary_modes": false, "highest_frequency_cm-1": 561, "optical_frequencies_at_gamma_cm-1": [58, 58, 92, 92, 179, 187, 217, 217, 292, 511, 560, 560], "frequencies_at_zone_boundary_cm-1": {"q = (0, 0, 3/2)": [36, 36, 50, 50, 91, 91, 95, 109, 217, 217, 221, 295, 505, 561, 561], "q = (0, 1/2, 1)": [73, 73, 91, 133, 141, 169, 210, 226, 232, 237, 282, 322, 494, 538, 554], "q = (1/2, 0, 1/2)": [73, 74, 94, 132, 143, 167, 212, 224, 231, 239, 285, 322, 496, 538, 555]}, "dispersion_cm-1": {"(ζ, 0, 0)": {"ζ = 0": [0, 0, 0, 58, 58, 92, 92, 179, 187, 217, 217, 292, 511, 560, 560], "ζ = 3/8*": [71, 72, 92, 124, 134, 167, 193, 208, 228, 233, 274, 318, 499, 537, 553], "ζ = 3/4": [63, 67, 79, 103, 108, 155, 160, 190, 205, 228, 245, 304, 503, 538, 555], "ζ = 9/8*": [51, 57, 61, 71, 83, 111, 122, 150, 208, 219, 226, 297, 506, 552, 558], "ζ = 3/2": [73, 73, 91, 133, 141, 169, 210, 226, 232, 237, 282, 322, 494, 538, 554]}, "(ζ, ζ, 0)": {"ζ = 0": [0, 0, 0, 58, 58, 92, 92, 179, 187, 217, 217, 292, 511, 560, 560], "ζ = 1/6*": [74, 78, 85, 106, 116, 162, 178, 187, 201, 239, 256, 306, 505, 537, 553], "ζ = 1/4": [93, 99, 100, 122, 131, 167, 206, 214, 233, 265, 277, 303, 498, 543, 552], "ζ = 1/3*": [94, 117, 117, 124, 125, 165, 216, 219, 260, 274, 275, 298, 496, 551, 551], "ζ = 1/2": [73, 73, 91, 133, 141, 169, 210, 226, 232, 237, 282, 322, 494, 538, 554]}, "(0, 0, ζ)": {"ζ = 0": [0, 0, 0, 58, 58, 92, 92, 179, 187, 217, 217, 292, 511, 560, 560], "ζ = 3/8*": [12, 12, 26, 57, 57, 92, 92, 165, 199, 217, 217, 293, 510, 560, 560], "ζ = 3/4*": [23, 23, 52, 55, 55, 91, 91, 146, 211, 217, 217, 294, 508, 561, 561], "ζ = 9/8*": [32, 32, 52, 52, 77, 91, 91, 125, 217, 217, 218, 294, 506, 561, 561], "ζ = 3/2": [36, 36, 50, 50, 91, 91, 95, 109, 217, 217, 221, 295, 505, 561, 561]}}, "density_of_states": {"bin_width_cm-1": 40, "percent_of_modes": [0, 10, 16, 11, 10, 17, 8, 8, 0, 0, 0, 0, 7, 13, 0]}, "mean_frequency_cm-1": 243, "mean_frequency_by_element_cm-1": {"Ti": 247, "In": 111, "N": 500}, "debye_temperature_of_the_mean_frequency_K": 466, "widest_gap_cm-1": 171, "branch_groups": [{"branches": 11, "range_cm-1": [0, 285], "kinetic_energy_percent": {"In": 54, "Ti": 43}}, {"branches": 1, "range_cm-1": [292, 323], "kinetic_energy_percent": {"Ti": 99}}, {"branches": 1, "range_cm-1": [494, 511], "kinetic_energy_percent": {"N": 89, "Ti": 11}}, {"branches": 2, "range_cm-1": [535, 561], "kinetic_energy_percent": {"N": 91}}], "zero_point_energy_meV_per_atom": 45.2, "vibrational_free_energy_meV_per_atom": {"50 K": 45, "100 K": 42, "200 K": 26, "298 K": 2, "600 K": -115, "1000 K": -326}, "vibrational_entropy_J_per_K_mol_atoms": {"50 K": 2.8, "100 K": 9.1, "200 K": 20.1, "298 K": 28.3, "600 K": 44.4, "1000 K": 56.8}, "isochoric_heat_capacity_J_per_K_mol_atoms": {"50 K": 5.8, "100 K": 12.5, "200 K": 19.0, "298 K": 21.6, "600 K": 24.0, "1000 K": 24.6}, "isochoric_specific_heat_at_298_K_J_per_g_K": 0.319, "mean_on_site_force_constant_N_per_m": {"Ti": 191, "In": 94, "N": 215}, "rms_displacement_along_one_axis_at_298_K_Å": {"Ti": 0.066, "In": 0.088, "N": 0.069}, "rms_displacement_along_one_axis_at_0_K_Å": {"Ti": 0.04, "In": 0.039, "N": 0.052}, "rms_displacement_by_axis_at_298_K_Å": {"Ti": {"c": 0.066, "perpendicular to c": 0.066}, "In": {"c": 0.076, "perpendicular to c": 0.093}, "N": {"c": 0.073, "perpendicular to c": 0.067}}}, "ground_state": {"method": "r²SCAN", "program": "dft", "energy_above_hull_meV_per_atom": 35, "magnetic_order": "none"}, "notes_on_the_results": {"notes": ["The zone's boundary is listed only where a wave doubles the cell. The softest mode there has 69% of its kinetic energy on In and 27% on Ti, and moves the atoms mostly perpendicular to c."]}, "run_times": {"this_property": ["r²SCAN single point (5 atoms, 1,024 k-points): 9 s on 4 vCPUs (AMD EPYC 9R45).", "r²SCAN single point, 39 runs: from 18 s (5 atoms, 1,024 k-points) to 1.9 min (20 atoms, 256 k-points) on 16 vCPUs (Intel Xeon), summing to 40 min.", "phonopy, phonon spectrum and thermal properties from given force constants (5 atoms): 2 s on 4 vCPUs (AMD EPYC).", "phonopy, phonon density of states from given force constants (5 atoms): 1 s on 4 vCPUs (AMD EPYC).", "phonopy, phonon dispersion from given force constants (5 atoms): 1 s on 4 vCPUs (AMD EPYC).", "Together these used 11 vCPU-hours."]}}